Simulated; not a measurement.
{"formula": "Fe3B", "space_group": "Cmcm", "property": "electric field gradients and quadrupole couplings", "method": {"name": "r²SCAN", "program": "dft", "known_error": "In our tests on 74 crystals, none a known magnet or with a U, 83 quadrupole couplings lay typically 10% from the measured ones, but small ones can be far off, and in four salts with nearly degenerate d orbitals Fe's Mössbauer splittings were mostly 1.6 to 3 times too large."}, "notes": ["The gradients are for atoms at rest. Vzz is the tensor's principal value of largest size. A coupling is the size of eQVzz/h, for the isotope's tabulated quadrupole moment Q (Stone, IAEA, INDC(NDS)-0833, 2021). A site's number counts its element's sites in the structure's order.", "The gradients are those of the magnetic state, whose order, uneven filling of the orbitals or slight distortion can give a site a gradient or an asymmetry that the structure's symmetry forbids. Where it makes a site's atoms differ, the largest is given. An NQR line leaves out the hyperfine field of that order, which would split it.", "The remaining notes are on the crystal's structure and ground state.", "r²SCAN puts the magnetic metals Cr, Fe and Co too low in energy beside many of their compounds, so one that has been made can seem unstable, most of all where that element is among its competing phases.", "r²SCAN can give a metal moments that are too large, or that the real one lacks, and can choose the wrong order."], "caution": "Some of these results are doubtful; see the notes after them.", "structure": {"cell": {"a": 2.93, "b": 8.169, "c": 6.637}, "sites": [["Fe", "4c", 0, 0.0528, 0.25], ["Fe", "8f", 0, 0.3553, 0.0571], ["B", "4c", 0, 0.7584, 0.25]], "relaxed_in": "r²SCAN", "starting_structure": "a calculated one from the Alexandria database"}, "values": {"sites": {"Fe1": {"Vzz_1e21_V_per_m2": -1.07, "asymmetry": 0.05}, "Fe2": {"Vzz_1e21_V_per_m2": -2.66, "asymmetry": 0.44}, "B": {"Vzz_1e21_V_per_m2": 0.32, "asymmetry": 0.82, "Vzz_axis": "along b", "isotope": "11B", "quadrupole_coupling_size_MHz": 0.319, "highest_NQR_line_MHz": 0.176}}}, "ground_state": {"method": "r²SCAN", "program": "dft", "energy_above_hull_meV_per_atom": 15, "magnetic_order": "ferromagnetic"}, "notes_on_the_results": {"notes": ["By Löwdin's projections, B's p orbital along the axis of Vzz holds 1.01 electrons, and the two across it 0.99 each on average. These counts move charge from anions to cations, so they compare only between sites with like neighbours, and to about 0.03 electron. In our tests an imbalance of under 0.2 electron followed the gradient poorly.", "At Fe1 and Fe2, a coarser mesh of k-points may change the gradient by up to a quarter, or by 0.04 × 10²¹ V/m² where it is small.", "Where the asymmetry is near 1, Vzz's sign and axis say little."]}, "run_times": {"this_property": ["r²SCAN single point with electric field gradients, 2 runs (8 atoms, spin-polarised): 53 s (2,304 k-points) and 1.8 min (4,800 k-points) on 16 vCPUs (AMD EPYC).", "r²SCAN single point (8 atoms, 1,080 k-points, spin-polarised): 37 s on 16 vCPUs (AMD EPYC).", "Together these used 52 vCPU-minutes."]}}